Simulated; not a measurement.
{"formula": "LiCu3TiS4", "space_group": "P-43m", "property": "relaxed structure and ground state", "method": {"name": "BEEF-vdW", "program": "VASP 6.6.1", "in_general": "The crystal is relaxed with density functional theory in VASP, a plane-wave PAW code, using BEEF-vdW, a nonlocal van der Waals functional that was trained on molecules, solids and surfaces, with spin. DFT starts from a learned potential's guess (PET-MAD or PET-OMat) where that lies near the starting structure, and from the starting structure too where the guess goes far. A few collinear magnetic orders are tried wherever a moment survives, and the relaxation keeps the starting symmetry unless such an order lowers it. All this is at 0 K, for perfectly ordered crystals, without zero-point energy, spin–orbit coupling or a Hubbard U. VASP gives the energies, forces and stresses, and our own optimiser moves the atoms and the cell, with the stress corrected for the finite cutoff."}, "values": {"volume_Å3_per_atom": 18.92, "density_g_per_cm3": 3.64, "formation_energy_eV_per_atom": -0.85, "band_gap_eV": 1.54, "least_direct_gap_eV": 1.9, "magnetic_order": "none"}, "structure": {"cell": {"a": 5.543}, "sites": [["Li", "1a", 0, 0, 0], ["Cu", "3c", 0, 0.5, 0.5], ["Ti", "1b", 0.5, 0.5, 0.5], ["S", "4e", 0.2607, 0.2607, 0.2607]], "relaxed_in": "BEEF-vdW", "starting_structure": "a calculated one, made by putting other elements into a structure from the Materials Project or the Crystallography Open Database and relaxing it with the learned potential PET-OMat", "before_relaxation": {"space_group": "P-43m", "cell": {"a": 5.496}, "sites": [["Li", "1a", 0, 0, 0], ["Cu", "3c", 0, 0.5, 0.5], ["Ti", "1b", 0.5, 0.5, 0.5], ["S", "4e", 0.2599, 0.2599, 0.2599]]}}, "notes_on_the_results": {"notes": ["Relaxed LiCu₃TiS₄: space group P-43m, 9 atoms in the primitive cell, 18.92 Å³ per atom, 3.64 g/cm³", "Neighbours: Li has 4 S at 2.50 Å [LiS₄ tetrahedron]. Cu has 4 S at 2.37 Å and 2 Ti at 2.77 Å [CuS₄ tetrahedron, angles 105 to 112°]. Ti has 4 S at 2.30 Å and 6 Cu at 2.77 Å [TiS₄ tetrahedron]. S has 1 Ti at 2.30 Å, 3 Cu at 2.37 Å and 1 Li at 2.50 Å. The shortest Li–Cu distance is 3.92 Å and Cu–Cu 3.92 Å.", "Formation energy: −0.850 eV per atom, from bcc Li (space group Im-3m), fcc Cu (space group Fm-3m), hcp Ti (space group P6_3/mmc) and orthorhombic S₈ (space group Fddd).", "Magnetism: no moments survive from a start with parallel spins.", "Band gap (BEEF-vdW): 1.54 eV, indirect, from R to X. The least direct gap is 1.90 eV, at a point near k = (0.5, 0.5, 0.3). Here k is in the reciprocal axes of the conventional cell."]}, "run_times": {"this_calculation": ["The learned potential PET-MAD, first guess at the structure, which DFT may not use (9 atoms): 12 s on 4 vCPUs (AMD EPYC).", "VASP, BEEF-vdW single point, 2 runs (9 atoms): 46 s (32 k-points, spin-polarised, light settings) and 60 s (108 k-points) on 16 vCPUs (AMD EPYC).", "The learned potential PET-OMat, finite-difference Hessian to precondition DFT's relaxation (9 atoms): 13 s on 4 vCPUs (AMD EPYC).", "VASP, BEEF-vdW relaxation (9 atoms, 32 k-points, 3 steps): 71 s on 16 vCPUs (AMD EPYC).", "VASP, BEEF-vdW single point with band energies (9 atoms, 54 k-points, bands at 80 k-points): 94 s on 16 vCPUs (AMD EPYC).", "Together these used 74 vCPU-minutes."]}}